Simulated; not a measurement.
{"step": "SiHF2* → SiHF* + F*", "face": "ZrSi₂(021)", "about": "Part of a network of reactions for the thermal atomic layer deposition of ZrSi2 on itself. The slab was cut from the crystal at rev-vdW-DF2's lattice (a = 3.698, b = 14.789, c = 3.674 Å), and is 8.9 Å thick, with its lowest 56% of atoms held and Si outermost. In rev-vdW-DF2 it had the lowest surface energy, by only 2.8%, of 36 endings of 9 low-index faces that aren't polar, each in its smallest cell, at chemical potentials midway between those of the film's equilibria with its two neighbouring solids. In rev-vdW-DF2's tests of this slab with Cl, CO and an adatom, a finer k-mesh than the energies' moved an energy of adsorption by up to 0.02 eV (1.3%), a wider cell (where the site was the same) by 0.03 eV (2.3%), and more held layers by 0.10 eV (7.1%), where the percentages are of those energies' mean size. By rev-vdW-DF2's static energies this ending would take up more Si even at the film's Si-poor limit, so a lone fragment here binds to a face that would probably be partly covered.", "method": "Plane-wave PAW DFT in our DFT code. rev-vdW-DF2 made the structures and vibrations, from starts that learned potentials proposed, and r²SCAN+rVV10, optB88-vdW and RPBE are single points on those structures. optB88-vdW is close kin to rev-vdW-DF2, so their agreement shows little, and RPBE has no dispersion, so it binds large fragments too weakly. A star marks what is adsorbed. Each fragment is alone in its cell on a clean face, where a film that grows is crowded and rough. Energies are electronic, with no zero-point energy unless they say so. The slab is Zr18Si36, with its lowest 30 atoms held, in a cell of 0.92 nm² by 25 Å, with a dipole correction. Its k-mesh is 2×2 shifted for structures and 3×3 for energies, which are extrapolated from a Gaussian smearing of 0.2 eV. Each energy had a search for lower electronic states. rev-vdW-DF2's also tested for a magnet, and the other methods have spin only where it found one. Wavenumbers are with the slab held still, so by the reduced mass the stretch of a bond to one of its atoms is too low, by up to about half where that atom is much the lighter. Reactants and products are each at their lowest found, and apart, from runs that aren't among those timed here. Atoms count as bonded within 1.22 times the sum of their covalent radii plus 0.1 Å, and hollows of different stacking aren't told apart.", "search": "The learned potential PET-MAD began 18 scans and 40 guesses with the bonds half made, and refined the lowest, which it also tried at 24 other places. Another learned potential climbed from 32 copies of the lowest tops. DFT tried 4 of the lowest paths, and a lower one may exist. Moves between sites and conformers are taken to be faster than the step. One calculator jumped between all these structures, which is the likely cause of any warning on its trajectory's energy.", "known_errors": ["Against 15 barriers of small molecules on Ru, Rh, Ir and NiAl, derived from measurements (three are those of functionals that match molecular beams, one of them RPBE), the mean absolute error was 0.41 eV (46% of the mean size) in rev-vdW-DF2, 0.50 (55%) in r²SCAN+rVV10, 0.35 (39%) in optB88-vdW and 0.16 (18%) in RPBE. On average rev-vdW-DF2 put the 7 from the gas 0.56 eV (77%) too low, the 5 splittings on the surface 0.29 eV (31%) too low and the 3 recombinations 0.28 eV (22%) too high. In rev-vdW-DF2, 29 differences between them of over 0.2 eV (0.87 on average) were 58% off, and 86% had the right sign. So rev-vdW-DF2 missed our pass mark (0.2 eV and 25%, with differences under 50% off and 85% right in sign). RPBE met it. Trends between faces are barely tested. No measured case had a halogen, a precursor or a large ligand, or was on Mo or a silicide.", "A random 162 steps were searched again on PET-MAD alone, about three times as hard and from another seed. In rev-vdW-DF2 its top was over 0.1 eV lower (about 14% of a typical barrier) in 24, and that much higher in 11. Only 10 of the lower ones were converged saddles that lead to the products, and those were at most 0.5 eV lower.", "As a test of the program alone, VASP made r²SCAN+rVV10 single points on the same structures for 1099 steps of smaller fragments without spin. Its barriers differed from our DFT code's by a mean 0.004 eV (0.6% of their mean size), and by at most 0.03."], "outcome": "The top is a saddle that was converged on DFT's forces, with a negative curvature along its mode. DFT relaxations from its two sides gave the structures before and after it. Those could stop at 0.05 eV/Å, so either may be a shelf and no true minimum.", "top_above_the_reactants_eV": {"rev-vdW-DF2": 0.97, "r²SCAN+rVV10": 1.09, "optB88-vdW": 1.0, "RPBE": 1.14, "range": "0.17 eV, 16% of their mean size (0.12 eV without RPBE)"}, "reaction_energy_eV": {"rev-vdW-DF2": 0.01, "r²SCAN+rVV10": -0.05, "optB88-vdW": 0.04, "RPBE": 0.01, "range": "0.09 eV, of values near zero (0.09 eV without RPBE)", "signs": "differ"}, "rates": {"about": "By transition-state theory, at kT/h over the highest in free energy of the top and the two sides, with no tunnelling, diffusion or count of equivalent paths. Where two fragments meet, a constant is per site, and is to be multiplied by both coverages. The adsorbate's atoms vibrate harmonically on a rigid slab, with imaginary modes and those under 50 cm⁻¹ raised to that, which understates the entropy of what is loosely bound.", "°C": [200, 300, 400], "forward": {"rev-vdW-DF2_zero_point_change_to_the_top_eV": -0.05, "rev-vdW-DF2_prefactor_over_the_top_at_300_°C_per_s": "1.7e+12", "log10_rate_constant_per_s": {"rev-vdW-DF2": [2.4, 4.2, 5.4], "r²SCAN+rVV10": [1.1, 3.1, 4.5], "optB88-vdW": [2.1, 3.9, 5.1], "RPBE": [0.6, 2.6, 4.1], "range": [1.8, 1.6, 1.3], "range_without_RPBE": [1.3, 1.1, 0.9]}}, "backward": {"rev-vdW-DF2_zero_point_change_to_the_top_eV": -0.01, "rev-vdW-DF2_prefactor_over_the_top_at_300_°C_per_s": "1.7e+12", "log10_rate_constant_per_s": {"rev-vdW-DF2": [2.1, 3.9, 5.1], "r²SCAN+rVV10": [0.2, 2.3, 3.8], "optB88-vdW": [2.1, 3.9, 5.1], "RPBE": [0.3, 2.3, 3.8], "range": [1.9, 1.6, 1.3], "range_without_RPBE": [1.9, 1.6, 1.3]}}}, "in_rev-vdW-DF2": {"apart": {"SiHF2*": "Si to 1 Si and 1 Zr; H to 1 Zr", "F*": "F to 1 Si and 1 Zr", "SiHF*": "Si to 2 Si and 1 Zr"}, "along_the_path": {"before": {"eV_against_the_top_on_the_structures_mesh": -0.51, "parting_Si2–F4_Å": 1.74, "bonded": "Si to 2 Si and 2 Zr; H to 1 Zr; F to 1 Zr"}, "top": {"eV_against_the_top_on_the_structures_mesh": 0.0, "parting_Si2–F4_Å": 2.52, "bonded": "Si to 2 Si and 2 Zr; H to 1 Zr; F to 1 Si and 1 Zr"}, "after": {"eV_against_the_top_on_the_structures_mesh": -0.84, "parting_Si2–F4_Å": 4.68, "bonded": "Si to 2 Si and 2 Zr; H to 1 Zr; F to 1 Si and 1 Zr"}}, "at_the_top": {"bonds_to_the_slab_Å": {"Si2–Si(s)": [2.29, 2.39], "Si2–Zr(s)": [2.83, 3.09], "H3–Zr(s)": [2.09], "F4–Zr(s)": [2.18], "F4–Si(s)": [2.28]}, "own_bonds_Å": {"F1–Si2": 1.6, "Si2–H3": 1.6}, "bader_charge_e": -0.94, "bader_charges_e": {"F1": -0.84, "Si2": 1.31, "H3": -0.63, "F4": -0.78}, "work_function_eV": {"clean": 4.95, "with_it": 5.22}, "d_band_centre_of_the_bonded_atoms_when_clean_eV": 1.29, "largest_move_of_a_slab_atom_Å": 0.16, "wavenumbers_cm-1": "169i 94 127 172 205 225 318 342 589 858 1168 1561", "structure_Å": "F1 0.00 0.00 2.56; Si2 0.02 -0.15 0.96; H3 -0.83 -1.48 0.77; F4 1.00 2.17 0.75; Zr(s) -0.58 -1.76 -1.28; Zr(s) 1.54 1.42 -1.23; Si(s) -1.32 1.06 -0.46; Si(s) 2.02 -1.14 0.12; Si(s) 0.91 4.14 -0.38"}}, "run_times": ["a search for a fragment's poses with the learned potential PET-MAD (58 atoms): 263 s on 16 vCPUs (AMD EPYC).", "a search for a step's saddles with the learned potential PET-MAD (58 atoms): 668 s on 16 vCPUs (AMD EPYC).", "rev-vdW-DF2 search for a saddle and its ends in our DFT code, with the learned potential PET-MAD choosing the steps, 2 runs (58 atoms): 178 to 1,112 s each on 16 vCPUs (AMD EPYC, Intel Xeon).", "rev-vdW-DF2 relaxation of a slab in our DFT code (54 atoms): 18 s on 16 vCPUs (AMD EPYC).", "rev-vdW-DF2 single point on a slab in our DFT code, with a search for lower electronic states, 3 runs (54 to 58 atoms): 11 to 102 s each on 16 vCPUs (AMD EPYC).", "r²SCAN+rVV10 single point on a slab in our DFT code, with a search for lower electronic states, 2 runs (54 to 58 atoms): 54 to 105 s each on 16 vCPUs (AMD EPYC, Intel Xeon).", "optB88-vdW single point on a slab in our DFT code, with a search for lower electronic states, 2 runs (54 to 58 atoms): 18 to 50 s each on 16 vCPUs (AMD EPYC, Intel Xeon).", "RPBE single point on a slab in our DFT code, with a search for lower electronic states, 2 runs (54 to 58 atoms): 16 to 19 s each on 16 vCPUs (AMD EPYC).", "searches for saddles and their ends with a learned potential, and not DFT (58 atoms): 19 s on one shared H100.", "rev-vdW-DF2 force constants of an adsorbate by finite differences in our DFT code (58 atoms): 254 s on 16 vCPUs (Intel Xeon)."]}